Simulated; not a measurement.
{"material": "amorphous SiO₂/largely crystalline HfO₂ with an oxide layer of 75% Rb and 25% Ta", "family": "dipole layers between amorphous silica and largely crystalline hafnia", "design": {"dopant": "Ta", "codopant": "Rb", "share": 75}, "added_cations_1e14_per_cm2": {"Rb": 5.44, "Ta": 1.81}, "method": "Learned potentials made this structure. NEP89 quenched the two films, and PET-MAD relaxed them, and then, with every mass set to 25 u, melted the middle of the stack at 5000 K, held it at 3200 K for 4.5 ps, cooled it to 1400 K in 9 ps and then to 100 K, and relaxed it. r²SCAN at 500 eV (PAW, Γ point, dipole correction) then relaxed it for up to 12 steps, towards 0.12 eV/Å. Atoms tagged 0 stayed where the potentials put them, and those tagged 2 moved as one body. The undoped stacks' and crystalline oxides' values were calculated beforehand in the DFT code, with the same PAW files. A threshold shift is the vacuum step of a blank, which is the same stack with a layer of HfO₂, less this stack's.", "check_against_measurements": "This method missed its check: for six elements, differences between mean shifts were 0.32 V off, where 0.25 was allowed and predicting no change gives 0.44. That supports a large change's direction, and not its size. The other quantities are unchecked. No measured shift was compared for Rb.", "limits": "There is no silicon channel, gate metal or fixed charge, and the layer was put at the interface by hand. The potentials have no explicit long-range electrostatics. PET-MAD's energies favour large dipoles more than r²SCAN's do, so it probably exaggerates differences between layers. The slab's free faces can set its gap. The melt's height is fixed by an assumed volume for each oxide, which the added thickness mostly repeats.", "note": "This is one small glass. Its step scatters from glass to glass by 0.6 to 1.2 V, depending on the layer, so only the mean of many is a prediction. A state's shares are as the DFT code divides it among the atoms, and another division would give other shares.", "zero_of_the_shifts": "The blank only adds HfO₂ to HfO₂, which should shift nothing, yet its vacuum step lies 0.26 ± 0.05 V from that of the stack with no layer, for an unknown cause. So the zero of these shifts is unsure by about that much, and those from the blank were mostly more negative than the measured ones.", "threshold_shift_of_all_cells_V": {"mean": -1.514, "standard_error": 0.102, "cells": 122, "mean_from_the_stack_with_no_layer": -1.242}, "r2SCAN": {"vacuum_step_hafnia_less_silica_eV": 1.54, "slab_gap_eV": 2.706, "highest_filled_state_shares": {"Si": 0.0, "O": 0.95, "Hf": 0.04, "Rb": 0.0, "Ta": 0.0}, "lowest_empty_state_shares": {"Si": 0.29, "O": 0.68, "Hf": 0.0, "Rb": 0.03, "Ta": 0.0}, "threshold_shift_V": -3.406, "largest_force_left_eV_per_angstrom": 0.103, "dopants": {"Rb": {"effective_coordination_number": 5.9, "oxygen_bond_angstrom": 2.928, "share_of_its_oxygens_on_Si": 0.58, "share_of_its_oxygens_on_Hf": 0.35}, "Ta": {"effective_coordination_number": 4.47, "oxygen_bond_angstrom": 1.896, "share_of_its_oxygens_on_Si": 0.2, "share_of_its_oxygens_on_Hf": 0.6}}, "Si_O_Si_bridges": 46, "oxygens_on_one_Si": 4, "O_O_bonds": 0}, "structure_from_the_learned_potentials": {"cell_angstrom": [10.5, 10.5, 30.0], "elements": "Si O O O O Si O Si O O O O O O O O Si O O O O Si Si O Si Si Si Si O O O O O O O O O Si O O O Si Si O O O Si O Si Si Si Si O O Si O O O O O O O Si Si O O Si Si O Si O O O O O O O Hf O O O O O O Hf Hf Hf Hf Hf Hf Hf O O Hf Hf Hf Hf Hf Hf Hf Hf Hf Hf O O O O O Hf O O O Hf O O Hf O O O O O O O O O O O O O Hf O O Hf O O O O O Hf O O O O O Rb Rb Rb Rb Rb Rb Ta O O O O Ta O O O O", "tags": "0000011001100101111111111000100010000001101111100111010010010100111111102211121211121211122221211111122122122111212211122212221222112222111221121111111111111111", "positions_angstrom": [[9.438, 1.567, 7.591], [3.667, 6.087, 7.75], [10.252, 8.343, 5.97], [7.912, 2.169, 7.744], [0.241, 3.894, 8.872], [1.016, 8.282, 12.056], [4.786, 1.778, 14.473], [0.986, 3.529, 7.499], [6.335, 0.138, 7.505], [6.753, 5.25, 11.63], [4.67, 9.931, 11.217], [3.45, 8.221, 9.274], [4.907, 9.695, 5.614], [1.248, 1.56, 11.334], [9.073, 8.654, 8.47], [0.936, 4.506, 13.779], [0.179, 5.449, 12.702], [7.016, 0.406, 11.501], [0.562, 5.152, 11.127], [4.236, 8.718, 13.866], [2.631, 8.181, 11.801], [6.365, 6.708, 10.947], [8.317, 1.061, 12.262], [0.562, 7.007, 13.001], [10.015, 4.883, 9.881], [6.342, 1.71, 7.861], [2.511, 9.424, 8.684], [1.383, 8.343, 6.174], [8.537, 0.552, 13.717], [2.467, 2.821, 7.621], [5.47, 8.047, 7.554], [5.261, 2.635, 7.044], [7.918, 2.733, 12.361], [9.355, 0.16, 6.81], [1.267, 4.969, 6.825], [10.402, 2.577, 6.735], [9.43, 6.233, 9.211], [3.481, 10.419, 6.025], [10.253, 1.352, 8.985], [1.542, 10.152, 9.776], [5.462, 6.397, 9.606], [2.72, 5.62, 6.504], [4.012, 1.879, 13.102], [8.733, 4.077, 10.398], [5.756, 1.546, 9.431], [5.345, 7.529, 11.89], [1.798, 3.15, 14.175], [7.583, 8.795, 6.225], [6.082, 9.27, 6.69], [5.581, 0.782, 10.903], [4.17, 8.675, 12.262], [9.173, 7.723, 9.801], [2.229, 6.995, 5.74], [0.793, 9.74, 12.771], [9.071, 9.065, 6.881], [2.196, 9.582, 5.455], [0.864, 1.811, 13.86], [1.453, 8.596, 7.78], [3.56, 4.339, 5.837], [7.732, 7.574, 10.611], [3.37, 10.364, 7.666], [10.416, 8.153, 10.796], [4.518, 7.212, 8.563], [3.714, 2.834, 6.524], [9.486, 0.53, 11.192], [9.079, 5.134, 12.813], [1.433, 0.75, 12.77], [8.057, 4.26, 11.856], [3.021, 3.193, 13.058], [0.341, 0.702, 10.303], [4.904, 2.005, 11.754], [3.457, 1.497, 5.594], [0.3, 9.852, 22.518], [3.805, 2.078, 22.726], [0.258, 8.854, 18.784], [9.112, 3.497, 20.924], [5.247, 0.662, 19.997], [7.303, 0.606, 24.107], [5.641, 3.394, 20.889], [7.299, 9.852, 22.52], [5.231, 2.387, 17.07], [5.45, 5.868, 20.208], [1.952, 3.527, 20.92], [5.551, 7.013, 24.538], [7.228, 4.965, 20.382], [3.803, 0.604, 24.106], [9.029, 2.19, 19.414], [7.176, 10.051, 20.277], [1.91, 7.605, 18.774], [2.052, 8.443, 23.003], [9.052, 3.196, 23.022], [9.05, 4.57, 24.492], [2.053, 1.756, 24.542], [9.065, 7.557, 19.199], [5.552, 8.443, 23.002], [0.301, 10.115, 20.401], [1.909, 2.249, 19.233], [5.717, 2.347, 18.996], [3.827, 8.677, 16.023], [3.873, 4.761, 20.488], [3.82, 9.759, 20.345], [7.301, 5.862, 24.117], [3.801, 5.863, 24.117], [5.542, 8.802, 20.92], [9.051, 7.012, 24.538], [5.55, 9.817, 24.47], [0.17, 1.076, 18.881], [2.05, 4.57, 24.491], [5.553, 3.195, 23.023], [3.764, 3.402, 19.035], [5.026, 10.239, 16.542], [2.168, 0.684, 20.47], [0.301, 5.862, 24.116], [8.715, 7.672, 16.612], [3.8, 4.603, 22.537], [0.302, 0.606, 24.106], [9.001, 0.693, 20.75], [2.843, 1.29, 17.8], [3.522, 8.856, 18.598], [0.301, 4.604, 22.536], [5.551, 4.571, 24.491], [7.302, 4.604, 22.536], [1.988, 8.625, 20.804], [0.302, 2.081, 22.727], [9.054, 9.815, 24.471], [2.05, 7.012, 24.536], [2.677, 10.296, 15.593], [3.802, 7.326, 22.721], [0.301, 7.326, 22.719], [9.052, 8.442, 23.003], [9.021, 6.02, 20.634], [7.541, 6.17, 18.621], [2.054, 3.195, 23.023], [9.053, 1.755, 24.544], [7.301, 7.326, 22.72], [7.304, 2.08, 22.728], [0.248, 3.562, 18.867], [7.408, 1.098, 18.822], [0.311, 4.946, 20.334], [5.555, 1.755, 24.545], [2.053, 9.817, 24.471], [2.423, 7.38, 16.794], [7.549, 8.84, 18.834], [3.797, 9.851, 22.518], [10.458, 10.132, 16.21], [7.382, 2.462, 15.413], [10.376, 5.24, 16.357], [3.446, 4.051, 10.368], [4.134, 4.924, 16.56], [7.164, 8.784, 14.071], [3.888, 1.189, 16.249], [7.341, 5.254, 15.851], [5.504, 7.478, 16.269], [9.146, 8.694, 20.884], [3.024, 0.594, 12.927], [7.159, 6.734, 16.855], [2.389, 3.018, 15.63], [2.325, 5.954, 19.958], [0.19, 6.319, 18.754], [7.398, 3.572, 18.917]]}, "structure_after_r2SCAN": {"cell_angstrom": [10.5, 10.5, 30.0], "elements": "Si O O O O Si O Si O O O O O O O O Si O O O O Si Si O Si Si Si Si O O O O O O O O O Si O O O Si Si O O O Si O Si Si Si Si O O Si O O O O O O O Si Si O O Si Si O Si O O O O O O O Hf O O O O O O Hf Hf Hf Hf Hf Hf Hf O O Hf Hf Hf Hf Hf Hf Hf Hf Hf Hf O O O O O Hf O O O Hf O O Hf O O O O O O O O O O O O O Hf O O Hf O O O O O Hf O O O O O Rb Rb Rb Rb Rb Rb Ta O O O O Ta O O O O", "tags": "0000011001100101111111111000100010000001101111100111010010010100111111102211121211121211122221211111122122122111212211122212221222112222111221121111111111111111", "positions_angstrom": [[9.438, 1.567, 7.591], [3.667, 6.087, 7.75], [10.252, 8.343, 5.97], [7.912, 2.169, 7.744], [0.241, 3.894, 8.872], [1.01, 8.364, 12.042], [4.84, 1.991, 14.392], [0.986, 3.529, 7.499], [6.335, 0.138, 7.505], [6.715, 5.323, 11.615], [4.631, 10.022, 11.116], [3.45, 8.221, 9.274], [4.907, 9.695, 5.614], [1.175, 1.615, 11.323], [9.073, 8.654, 8.47], [0.888, 4.625, 13.786], [0.145, 5.536, 12.679], [6.951, 0.499, 11.628], [0.558, 5.19, 11.117], [4.194, 8.971, 13.788], [2.606, 8.253, 11.749], [6.337, 6.785, 10.953], [8.317, 1.181, 12.25], [0.543, 7.087, 12.979], [10.014, 4.889, 9.881], [6.342, 1.71, 7.861], [2.511, 9.424, 8.684], [1.383, 8.343, 6.174], [8.709, 0.832, 13.71], [2.467, 2.821, 7.621], [5.47, 8.047, 7.554], [5.261, 2.635, 7.044], [7.836, 2.826, 12.302], [9.355, 0.16, 6.81], [1.267, 4.969, 6.825], [10.402, 2.577, 6.735], [9.43, 6.233, 9.211], [3.481, 10.419, 6.025], [10.253, 1.352, 8.985], [1.54, 10.183, 9.758], [5.463, 6.411, 9.596], [2.72, 5.62, 6.504], [4.004, 2.031, 13.066], [8.713, 4.109, 10.374], [5.806, 1.579, 9.426], [5.294, 7.615, 11.835], [1.78, 3.291, 14.159], [7.583, 8.795, 6.225], [6.082, 9.27, 6.69], [5.562, 0.861, 10.911], [4.151, 8.793, 12.231], [9.166, 7.729, 9.806], [2.229, 6.995, 5.74], [0.795, 9.838, 12.737], [9.071, 9.065, 6.881], [2.196, 9.582, 5.455], [0.88, 1.939, 13.856], [1.453, 8.596, 7.78], [3.56, 4.339, 5.837], [7.714, 7.609, 10.573], [3.37, 10.364, 7.666], [10.4, 8.21, 10.78], [4.518, 7.212, 8.563], [3.714, 2.834, 6.524], [9.399, 0.556, 11.128], [9.052, 5.216, 12.752], [1.426, 0.856, 12.776], [8.015, 4.34, 11.818], [2.989, 3.34, 13.025], [0.307, 0.702, 10.315], [4.848, 2.119, 11.677], [3.457, 1.497, 5.594], [0.223, 10.667, 22.339], [3.727, 2.893, 22.547], [0.165, 9.586, 18.66], [9.042, 4.282, 20.719], [5.229, 1.482, 19.905], [7.226, 1.421, 23.927], [5.528, 4.198, 20.694], [7.221, 10.666, 22.34], [5.209, 3.078, 16.859], [5.387, 6.668, 20.017], [1.886, 4.263, 20.723], [5.473, 7.827, 24.358], [7.148, 5.736, 20.226], [3.725, 1.419, 23.926], [8.971, 2.964, 19.206], [7.115, 10.828, 20.09], [1.779, 8.294, 18.784], [1.974, 9.258, 22.823], [8.974, 4.011, 22.843], [8.972, 5.385, 24.312], [1.975, 2.571, 24.363], [8.972, 8.324, 19.11], [5.474, 9.257, 22.823], [0.228, 10.919, 20.232], [1.884, 3.014, 19.081], [5.629, 3.125, 18.823], [3.759, 9.185, 16.391], [3.82, 5.552, 20.304], [3.757, 10.616, 20.174], [7.223, 6.677, 23.937], [3.723, 6.678, 23.937], [5.447, 9.619, 20.717], [8.973, 7.826, 24.358], [5.472, 10.632, 24.29], [0.147, 1.838, 18.671], [1.972, 5.385, 24.312], [5.475, 4.009, 22.844], [3.678, 4.248, 18.78], [5.093, 10.791, 16.615], [2.055, 1.497, 20.385], [0.223, 6.677, 23.936], [8.575, 8.265, 16.23], [3.722, 5.417, 22.358], [0.225, 1.421, 23.926], [8.943, 1.505, 20.547], [3.11, 1.807, 17.994], [3.474, 9.495, 18.449], [0.223, 5.419, 22.356], [5.474, 5.386, 24.311], [7.224, 5.419, 22.357], [1.936, 9.447, 20.62], [0.224, 2.896, 22.547], [8.977, 10.63, 24.291], [1.973, 7.827, 24.356], [2.703, 10.766, 15.7], [3.724, 8.141, 22.541], [0.223, 8.14, 22.539], [8.974, 9.256, 22.823], [8.922, 6.813, 20.539], [7.558, 6.879, 18.459], [1.976, 4.01, 22.843], [8.975, 2.569, 24.365], [7.224, 8.14, 22.54], [7.226, 2.895, 22.548], [0.204, 4.323, 18.678], [7.342, 1.867, 18.605], [0.2, 5.676, 20.2], [5.477, 2.57, 24.365], [1.975, 10.632, 24.291], [2.304, 7.858, 16.849], [7.502, 9.598, 18.646], [3.719, 10.666, 22.338], [10.349, 10.592, 16.057], [7.464, 2.972, 15.401], [10.526, 6.098, 16.201], [3.405, 4.192, 10.409], [4.095, 5.469, 16.008], [6.69, 9.855, 14.547], [3.928, 1.693, 16.302], [7.259, 5.709, 15.734], [5.4, 7.951, 16.287], [9.043, 9.517, 20.724], [3.015, 0.751, 12.894], [7.127, 7.242, 16.668], [2.398, 3.245, 15.608], [2.185, 6.718, 19.981], [0.087, 7.062, 18.651], [7.301, 4.327, 18.759]]}, "run_times": ["melt and quench of 2 cells with the learned potential PET-MAD, 64 runs (160 atoms): 2,483 to 6,581 s each on 4 vCPUs (AMD EPYC, Intel Xeon).", "r²SCAN relaxation, 122 runs (160 atoms): 119 to 1,539 s each on 16 vCPUs (AMD EPYC, Intel Xeon).", "HSE06 single point, 3 runs (160 atoms): 380 to 467 s each on 16 vCPUs (AMD EPYC)."]}